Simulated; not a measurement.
{"formula": "Eu2Be2SiO7", "space_group": "P-42_1m", "property": "magnetic ordering temperature, exchange couplings and magnons", "method": {"name": "r²SCAN+U (U = 5.4 eV on Eu) linear response, with a classical Monte Carlo", "program": "The DFT code and UppASD 6.0.2", "known_error": "Our tests had too few crystals with such spins to give its error."}, "notes": ["These values belong to the calculated collinear order, which may well not be the real one, and another order would have others.", "The spins are turned slightly, with all the electrons free to relax, and the energy is mapped on E = −Σ J e·e over pairs of unit vectors, so a positive J favours parallel spins.", "The response is on a k-mesh of 64 points, with 252 empty bands and a smearing of 0.05 eV.", "The Curie–Weiss temperature is much rougher than an ordering temperature, and can have the wrong sign where couplings compete.", "With the same couplings, quantum spins S would have mean-field and Curie–Weiss temperatures (S + 1)/S times as large as these classical ones.", "The model leaves out the spins' dipolar energy, which matters where they order at a few kelvin.", "With a U the couplings and magnons may still be too strong. Classical spins order too low, which can hide that in the temperature.", "The remaining notes are on the crystal's structure and ground state.", "r²SCAN puts Eu's filled 4f levels too high, which narrows the gap of a compound of divalent Eu or closes it, and its volume can be 5% too small. It also binds trivalent Eu too weakly, by about 0.6 eV for each Eu atom beyond its usual error, in our test against measurement.", "Beside the open 4f shell of trivalent Ce, Eu or Yb, the gap in r²SCAN usually opens at the 4f levels, and was 4 to 8 times too narrow in our tests on five oxides.", "r²SCAN can choose the wrong magnetic order, or give one to a crystal that really has none."], "caution": "Some of these results are doubtful; see the notes after them.", "structure": {"cell": {"a": 7.378, "c": 4.833}, "sites": [["Eu", "4e", 0.1604, 0.6604, 0.4941], ["Be", "4e", 0.3639, 0.8639, 0.0396], ["Si", "2a", 0, 0, 0], ["O", "2c", 0, 0.5, 0.8267], ["O", "4e", 0.3587, 0.8587, 0.711], ["O", "8f", 0.0802, 0.1631, 0.8073]], "relaxed_in": "r²SCAN", "starting_structure": "a calculated one from the Alexandria database"}, "values": {"curie_temperature_K": null}, "ground_state": {"method": "r²SCAN", "program": "dft", "energy_above_hull_meV_per_atom": 0, "magnetic_order": "ferromagnetic", "kind_of_order_is_decided_in_this_method": false}, "notes_on_the_results": {"notes": ["None of the figures below is given as a value, since its Eu has the moment of the trivalent ion, whose real orbital moment cancels its spin, so that the real crystal may lack the model's spins on Eu.", "In this calculation it is an insulator. Its spins are Eu 6.00 μB, with what they induce around them.", "The chief couplings in meV, each with the first atom's number of such neighbours: Eu–Eu +0.18 (1 at 3.35 Å), −0.02 (4 at 3.92 Å), +0.01 (2 at 5.88 Å).", "All of one atom's couplings add up to: Eu +0.13 meV. The model fades them out between 7 and 14 Å, and each sum is of the faded ones, though the chief couplings are given whole.", "Cooled in UppASD, the model ends in another collinear order, 0.08 meV per spin below this order. That gain is 54.5% of the cooled state's energy. In that state the Eu–Eu pairs at 3.92 Å that are parallel in this order have a mean cosine of −1.00, and the Eu–Eu pairs at 7.35 Å that are parallel in this order have a mean cosine of −1.00.", "In a classical Monte Carlo (UppASD) the cooled state orders at 0.56 K, against 1.1 K in mean field. That state isn't the collinear order that was calculated. Couplings from small turns may not hold so far from the calculated order, so they suggest only that turning some spins would lower it. The Curie–Weiss temperature is +0.51 K for these classical spins.", "In our tests this response put near neighbours' couplings up to about 4 meV too far in favour of the order that it started from. With couplings as weak as these, that can decide whether the order is stable, and raise its temperature and its magnons' energies and speeds.", "The remaining notes are on the crystal's structure and ground state.", "Its Eu has a moment of about 6 μB, which marks it as trivalent, or nearly so. The real trivalent ion has no moment in its ground state, since its orbital moment, which is left out here, cancels its spin. r²SCAN also puts its one empty majority-spin 4f level at or just above the Fermi level, which closes any real gap or makes it far too narrow.", "The magnetic order is undecided, since the lowest states are too close to rank with confidence.", "The gap depends on the order: in r²SCAN and on the same k-points, another state, with a net moment of 6.0 μB per formula unit, has a gap that is 0.30 eV wider."]}, "run_times": {"this_property": ["r²SCAN+U single point (24 atoms, 54 k-points, spin-polarised, light settings): 39 s on 4 vCPUs (Intel Xeon).", "r²SCAN+U single point with exchange couplings (24 atoms, 64 k-points, spin-polarised): 6.5 min on 16 vCPUs (Intel Xeon).", "UppASD, classical Heisenberg Monte Carlo temperature scan with the model's ground state (4 spins and 338 couplings per cell, supercells of some thousands of spins): 29 s on 16 vCPUs (AMD EPYC).", "Together these used 1.9 vCPU-hours."]}}